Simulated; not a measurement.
{"formula": "Tl2Cu2SnS4", "space_group": "Ibam", "property": "an insulator's band gap by Slater's half-occupation idea, a semilocal stand-in for GW", "method": {"name": "the DFT-1/2 method, starting from the crystal as relaxed in r²SCAN", "program": "VASP 6.6.1; Quantum ESPRESSO 7.5 for the free atoms' tabulated potentials", "run_in": "PBEsol-1/2", "in_general": "Ferreira, Marques and Teles's method (2008) adds to PBEsol the change in an atom's potential on losing half an electron, cut off to give the widest gap. It is self-consistent, without spin–orbit coupling. Against Tran and Blaha's measured gaps (2017), ours average 0.3 eV too wide for 32 semiconductors (at worst 1.0), and too narrow for five wide-gap oxides (0.5), seven wide-gap halides (1.0), and copper(I) oxide and halides (0.9). Quantum ESPRESSO's atomic code gives that change in the potential, and VASP the levels. Our own scripts trim the change, add it to the PAW data, choose the shells and radii, and find the band edges.", "caveats": ["The compounds of copper(I) that we compared with measurement have much Cu d at the top too. On average the gaps of three halides and an oxide came out 0.9 eV too narrow, and those of six chalcopyrites with S, Se or Te 0.3 eV.", "Its base functional and its rule for d shells were kept here partly because the alternatives overshot measured gaps further, and this crystal may have been among those compared."]}, "notes": ["In plain PBEsol, the valence top's projection on the atoms' orbitals is 46% Cu d and 42% S p. Half an electron was taken from each of Cu 3d and S 3p."], "caution": "Some of these results are doubtful; see the notes after them.", "values": {"band_gap_in_PBEsol-1/2_in_eV": 1.26, "excess_of_the_least_direct_gap_over_the_band_gap_in_PBEsol-1/2_in_eV": 0.33}, "structure": {"cell": {"a": 5.29, "b": 11.503, "c": 13.614}, "sites": [["Tl", "8j", 0.2364, 0.3789, 0], ["Cu", "8g", 0, 0.2748, 0.25], ["Sn", "4a", 0, 0, 0.25], ["S", "16k", 0.2328, 0.1308, 0.1448]], "relaxed_in": "r²SCAN", "starting_structure": "a measured one from the Crystallography Open Database"}, "notes_on_the_results": {"notes": ["Band gap in PBEsol-1/2, by VASP, on the structure that r²SCAN gave: 1.26 eV, indirect, from a point near k = (0.36, 0.04, 0) to Γ. The least direct gap is 1.59 eV, at a point near k = (0.38, 0, 0). Here k is in the reciprocal axes of the conventional cell.", "The radii were scanned on a coarser k-mesh, where plain PBEsol gives a gap of 0.16 eV. With Cu 3d's potential cut off at 1.18, 1.38 and 1.62 Å, the gap is 1.25, 1.26 and 1.25 eV, against 0.69 without it, so 1.39 Å was taken, at the peak of a curve through those. With S 3p's potential cut off at 1.57, 1.84 and 2.15 Å, the gap is 1.20, 1.26 and 1.20 eV, against 0.40 without it, so 1.84 Å was taken.", "With the correction, Tl 6s holds 12% of the top on that mesh, short of the quarter from which a shell is corrected. Correcting it too would give 1.36 eV there, in place of 1.26. That threshold is only a convention, and a like crystal may fall on its other side.", "With the correction, the projection is 43% S p, 42% Cu d and 12% Tl s at the valence top, and 34% Sn s, 24% S p and 22% Tl p at the conduction bottom. Only 54% of the bottom projects on the atoms' orbitals, so much of it lies outside their spheres, which those shares don't show. The compounds of copper(I) that we compared with measurement have much Cu d at the top too. On average the gaps of three halides and an oxide came out 0.9 eV too narrow, and those of six chalcopyrites with S, Se or Te 0.3 eV.", "Band gap in r²SCAN itself, by our DFT code in the ground state: 0.43 eV, indirect, from a point near k = (0.35, 0, 0) to Γ."]}, "run_times": {"this_calculation": ["VASP, PBEsol-1/2 ground state and band-edge search, with the coarser runs that choose the correction (18 atoms, 72 k-points): 35 min on 16 vCPUs (AMD EPYC)."]}}